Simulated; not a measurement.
{"material": "amorphous SiO₂/largely crystalline HfO₂ with an oxide layer of 50% C and 50% Sr", "family": "dipole layers between amorphous silica and largely crystalline hafnia", "design": {"dopant": "C", "codopant": "Sr", "share": 50}, "added_cations_1e14_per_cm2": {"C": 3.63, "Sr": 3.63}, "method": "Learned potentials made this structure. NEP89 quenched the two films, and PET-MAD relaxed them, and then, with every mass set to 25 u, melted the middle of the stack at 5000 K, held it at 3200 K for 4.5 ps, cooled it to 1400 K in 9 ps and then to 100 K, and relaxed it. r²SCAN at 500 eV (PAW, Γ point, dipole correction) then relaxed it for up to 12 steps, towards 0.12 eV/Å. Atoms tagged 0 stayed where the potentials put them, and those tagged 2 moved as one body. The undoped stacks' and crystalline oxides' values were calculated beforehand in the DFT code, with the same PAW files. A threshold shift is the vacuum step of a blank, which is the same stack with a layer of HfO₂, less this stack's. In trials with C alone, no chain of bonds joined the silica to the hafnia in 12 of 16 cells. The shift of such a cell is that of two separate faces with the oxide between them, and not of a bonded gate stack. About half of the carbon was free CO₂.", "check_against_measurements": "This method missed its check: for six elements, differences between mean shifts were 0.32 V off, where 0.25 was allowed and predicting no change gives 0.44. That supports a large change's direction, and not its size. The other quantities are unchecked. No measured shift was compared for C. Measured with Sr alone, in other stacks: the most negative of five caps of unknown dose (Kirsch et al., Applied Physics Letters, 2008), whose shifts were 0.25 to 0.6 V in size (Sivasubramani et al., VLSI Symposium 2007).", "limits": "There is no silicon channel, gate metal or fixed charge, and the layer was put at the interface by hand. The potentials have no explicit long-range electrostatics. PET-MAD's energies favour large dipoles more than r²SCAN's do, so it probably exaggerates differences between layers. The slab's free faces can set its gap. The melt's height is fixed by an assumed volume for each oxide, which the added thickness mostly repeats.", "note": "This is one small glass. Its step scatters from glass to glass by 0.6 to 1.2 V, depending on the layer, so only the mean of many is a prediction. A state's shares are as the DFT code divides it among the atoms, and another division would give other shares.", "zero_of_the_shifts": "The blank only adds HfO₂ to HfO₂, which should shift nothing, yet its vacuum step lies 0.26 ± 0.05 V from that of the stack with no layer, for an unknown cause. So the zero of these shifts is unsure by about that much, and those from the blank were mostly more negative than the measured ones.", "threshold_shift_of_all_cells_V": {"mean": -0.908, "standard_error": 0.102, "cells": 125, "mean_from_the_stack_with_no_layer": -0.639}, "r2SCAN": {"vacuum_step_hafnia_less_silica_eV": -0.594, "slab_gap_eV": 4.556, "highest_filled_state_shares": {"O": 0.94, "Si": 0.04, "Hf": 0.0, "C": 0.0, "Sr": 0.01}, "lowest_empty_state_shares": {"O": 0.4, "Si": 0.0, "Hf": 0.6, "C": 0.0, "Sr": 0.0}, "threshold_shift_V": -1.014, "largest_force_left_eV_per_angstrom": 0.108, "dopants": {"C": {"effective_coordination_number": 2.66, "oxygen_bond_angstrom": 1.252, "share_of_its_oxygens_on_Si": 0.09, "share_of_its_oxygens_on_Hf": 0.45}, "Sr": {"effective_coordination_number": 5.7, "oxygen_bond_angstrom": 2.561, "share_of_its_oxygens_on_Si": 0.36, "share_of_its_oxygens_on_Hf": 0.5}}, "Si_O_Si_bridges": 45, "oxygens_on_one_Si": 6, "O_O_bonds": 0}, "structure_from_the_learned_potentials": {"cell_angstrom": [10.5, 10.5, 30.0], "elements": "O O O Si O Si O Si O O O Si Si O Si O Si O O Si O O O Si Si O O O Si Si O Si O Si O Si O Si O Si O O Si O Si O O O O Si O O O O O O O O O O Si O Si O Si O O O O O Si O Hf Hf O Hf O O O O O O Hf O Hf Hf O Hf O Hf O O O O O Hf Hf Hf O O Hf O Hf O O O O Hf Hf O O O Hf O O O Hf O O Hf O O O Hf O O O O O O Hf O Hf O O O Hf O O Hf O O Hf O O C Sr C O O O C O Sr O Sr O C O Sr O O O O", "tags": "11101001101000111110100100000011100101010110010010110101001111001000111022211212212212111122111211121212112121212212112221222121211121221212122111111111111111111111", "positions_angstrom": [[2.763, 5.811, 10.19], [5.128, 0.057, 14.225], [4.645, 0.528, 10.025], [3.048, 6.274, 8.64], [5.296, 5.45, 9.905], [3.704, 4.766, 6.175], [3.866, 1.414, 7.685], [3.449, 0.173, 11.02], [10.347, 3.982, 14.812], [5.513, 8.206, 5.56], [7.175, 5.881, 12.213], [8.765, 9.824, 6.493], [5.03, 0.634, 8.502], [2.208, 0.648, 5.736], [4.094, 5.392, 11.037], [4.157, 9.629, 12.035], [5.586, 6.942, 9.182], [6.588, 0.496, 12.046], [8.25, 1.582, 10.106], [8.962, 6.721, 6.684], [4.615, 6.529, 12.129], [8.94, 5.704, 7.964], [10.147, 10.12, 5.648], [2.562, 2.993, 11.798], [7.987, 1.631, 8.479], [7.657, 6.452, 5.713], [0.04, 3.918, 9.121], [5.44, 9.821, 7.611], [5.764, 9.775, 6.004], [8.961, 4.293, 8.76], [2.983, 1.433, 11.94], [5.612, 9.95, 12.788], [1.509, 1.807, 8.115], [3.611, 1.467, 6.085], [2.461, 5.691, 5.572], [6.173, 7.133, 11.937], [8.666, 0.412, 7.683], [0.327, 4.58, 13.263], [1.766, 6.825, 7.819], [1.293, 0.365, 8.95], [6.324, 6.992, 7.758], [8.169, 4.607, 10.118], [3.689, 0.277, 15.021], [6.371, 1.542, 8.552], [6.106, 6.777, 6.152], [9.077, 1.242, 12.655], [8.414, 3.063, 7.83], [5.112, 5.533, 5.749], [2.288, 10.128, 10.029], [1.471, 6.856, 6.21], [6.34, 7.706, 10.399], [0.304, 1.198, 9.995], [4.819, 0.511, 5.408], [2.829, 1.586, 14.731], [8.879, 8.308, 7.089], [7.256, 3.108, 12.038], [3.632, 4.993, 7.795], [3.628, 3.132, 5.762], [3.793, 4.067, 11.931], [1.063, 5.948, 13.247], [7.852, 1.559, 11.715], [6.269, 8.433, 12.91], [1.202, 9.896, 6.155], [1.726, 8.403, 5.675], [7.988, 4.523, 11.728], [1.096, 9.805, 7.759], [4.09, 7.516, 8.838], [7.354, 10.024, 5.676], [9.438, 4.526, 12.447], [2.128, 3.167, 10.27], [0.912, 2.627, 9.386], [10.402, 6.494, 5.942], [4.156, 9.361, 24.158], [9.413, 9.356, 24.17], [5.303, 0.608, 24.592], [3.302, 9.33, 20.497], [1.733, 4.075, 20.835], [0.376, 2.356, 22.773], [1.675, 4.778, 15.854], [5.628, 5.86, 22.773], [5.299, 4.11, 24.587], [4.332, 7.583, 20.686], [4.152, 5.857, 24.157], [8.159, 2.356, 22.587], [2.956, 9.152, 17.17], [1.494, 0.608, 23.055], [7.008, 4.129, 20.999], [0.452, 7.607, 19.296], [7.074, 9.019, 18.839], [8.407, 5.876, 20.442], [0.379, 9.357, 22.775], [8.154, 5.859, 22.586], [4.469, 5.745, 18.918], [4.438, 2.745, 18.699], [5.659, 7.093, 16.974], [1.489, 7.606, 23.051], [5.716, 4.171, 19.391], [3.193, 2.396, 20.36], [1.943, 9.311, 18.984], [2.863, 0.612, 24.53], [0.717, 0.66, 19.077], [0.056, 7.602, 24.585], [3.128, 5.839, 20.452], [5.298, 7.608, 24.588], [4.563, 5.526, 15.793], [7.424, 0.601, 20.814], [8.117, 0.608, 24.548], [5.757, 7.469, 19.123], [4.153, 2.357, 24.16], [4.22, 0.608, 20.437], [2.902, 5.854, 22.568], [7.01, 5.794, 19.006], [1.49, 4.106, 23.052], [2.908, 9.368, 22.57], [1.649, 0.661, 20.858], [5.634, 9.36, 22.778], [8.24, 2.471, 20.422], [9.53, 7.592, 20.73], [2.859, 4.109, 24.526], [9.411, 2.353, 24.169], [0.374, 5.855, 22.77], [4.372, 9.0, 18.606], [8.113, 7.608, 24.543], [6.744, 4.108, 23.069], [0.056, 4.104, 24.587], [7.085, 2.713, 18.849], [2.906, 2.355, 22.569], [9.789, 5.955, 18.863], [2.86, 7.61, 24.52], [1.834, 2.435, 18.752], [8.229, 9.227, 20.419], [9.519, 4.147, 20.596], [9.408, 5.854, 24.169], [9.995, 9.618, 15.618], [8.113, 4.107, 24.543], [8.163, 9.365, 22.587], [0.452, 4.187, 19.162], [0.06, 0.605, 24.59], [1.746, 7.608, 20.902], [6.748, 0.609, 23.072], [6.99, 7.563, 20.933], [5.633, 2.358, 22.779], [6.743, 7.609, 23.07], [9.892, 9.605, 19.282], [4.288, 4.091, 20.863], [0.546, 4.245, 15.947], [0.213, 1.208, 14.237], [7.034, 2.257, 15.601], [1.005, 0.06, 16.967], [1.312, 3.302, 12.798], [4.063, 0.323, 16.652], [0.333, 9.474, 16.494], [9.818, 2.025, 19.269], [3.42, 3.181, 16.542], [0.021, 3.841, 17.026], [5.793, 0.617, 18.511], [3.461, 7.258, 16.598], [4.616, 6.582, 16.477], [2.828, 9.372, 15.026], [2.886, 6.936, 14.179], [8.077, 1.768, 15.542], [0.768, 8.333, 16.975], [5.979, 2.733, 15.693], [1.724, 5.879, 18.976]]}, "structure_after_r2SCAN": {"cell_angstrom": [10.5, 10.5, 30.0], "elements": "O O O Si O Si O Si O O O Si Si O Si O Si O O Si O O O Si Si O O O Si Si O Si O Si O Si O Si O Si O O Si O Si O O O O Si O O O O O O O O O O Si O Si O Si O O O O O Si O Hf Hf O Hf O O O O O O Hf O Hf Hf O Hf O Hf O O O O O Hf Hf Hf O O Hf O Hf O O O O Hf Hf O O O Hf O O O Hf O O Hf O O O Hf O O O O O O Hf O Hf O O O Hf O O Hf O O Hf O O C Sr C O O O C O Sr O Sr O C O Sr O O O O", "tags": "11101001101000111110100100000011100101010110010010110101001111001000111022211212212212111122111211121212112121212212112221222121211121221212122111111111111111111111", "positions_angstrom": [[2.779, 5.798, 10.185], [5.372, 0.142, 14.078], [4.661, 0.563, 10.023], [3.048, 6.274, 8.64], [5.303, 5.426, 9.867], [3.704, 4.766, 6.175], [3.866, 1.414, 7.685], [3.488, 0.133, 11.005], [10.614, 4.104, 14.747], [5.513, 8.206, 5.56], [7.199, 5.82, 12.213], [8.765, 9.824, 6.493], [5.03, 0.634, 8.502], [2.208, 0.648, 5.736], [4.116, 5.364, 11.012], [4.257, 9.603, 11.984], [5.587, 6.925, 9.178], [6.746, 0.384, 11.877], [8.33, 1.595, 10.075], [8.962, 6.721, 6.684], [4.653, 6.488, 12.106], [8.94, 5.704, 7.964], [10.147, 10.12, 5.648], [2.618, 2.955, 11.718], [7.987, 1.631, 8.479], [7.657, 6.452, 5.713], [0.04, 3.918, 9.121], [5.44, 9.821, 7.611], [5.764, 9.775, 6.004], [8.961, 4.293, 8.76], [2.981, 1.384, 11.912], [5.748, 9.914, 12.684], [1.487, 1.798, 8.074], [3.611, 1.467, 6.085], [2.461, 5.691, 5.572], [6.216, 7.078, 11.926], [8.666, 0.412, 7.683], [0.443, 4.603, 13.134], [1.766, 6.825, 7.819], [1.322, 0.364, 8.946], [6.324, 6.992, 7.758], [8.187, 4.591, 10.126], [3.967, 0.285, 14.929], [6.371, 1.542, 8.552], [6.106, 6.777, 6.152], [9.178, 1.214, 12.641], [8.414, 3.063, 7.83], [5.112, 5.533, 5.749], [2.332, 10.102, 9.995], [1.471, 6.856, 6.21], [6.368, 7.662, 10.389], [0.369, 1.201, 10.014], [4.819, 0.511, 5.408], [3.076, 1.584, 14.7], [8.879, 8.308, 7.089], [7.333, 3.046, 12.038], [3.632, 4.993, 7.795], [3.628, 3.132, 5.762], [3.857, 4.01, 11.871], [1.231, 5.93, 12.962], [7.961, 1.517, 11.689], [6.344, 8.382, 12.882], [1.202, 9.896, 6.155], [1.726, 8.403, 5.675], [8.034, 4.477, 11.738], [1.096, 9.805, 7.759], [4.09, 7.516, 8.838], [7.354, 10.024, 5.676], [9.485, 4.513, 12.451], [2.205, 3.14, 10.183], [0.932, 2.63, 9.357], [10.402, 6.494, 5.942], [4.754, 9.188, 23.956], [10.011, 9.183, 23.968], [5.9, 0.435, 24.39], [3.881, 9.168, 20.299], [2.318, 3.909, 20.643], [0.974, 2.183, 22.571], [2.088, 4.84, 15.538], [6.226, 5.687, 22.571], [5.897, 3.938, 24.385], [4.918, 7.418, 20.465], [4.75, 5.684, 23.955], [8.756, 2.183, 22.385], [3.474, 9.026, 17.0], [2.092, 0.435, 22.853], [7.58, 3.964, 20.787], [1.014, 7.44, 19.113], [7.64, 8.857, 18.625], [8.973, 5.709, 20.236], [0.977, 9.185, 22.572], [8.752, 5.687, 22.384], [5.026, 5.572, 18.692], [4.993, 2.594, 18.492], [6.203, 6.917, 16.736], [2.086, 7.434, 22.849], [6.286, 4.008, 19.177], [3.775, 2.227, 20.164], [2.497, 9.15, 18.8], [3.46, 0.44, 24.328], [1.275, 0.5, 18.887], [0.654, 7.429, 24.383], [3.714, 5.676, 20.248], [5.896, 7.435, 24.386], [5.02, 5.402, 15.557], [7.988, 0.431, 20.615], [8.715, 0.435, 24.346], [6.324, 7.309, 18.886], [4.751, 2.184, 23.958], [4.804, 0.444, 20.224], [3.499, 5.682, 22.366], [7.579, 5.633, 18.792], [2.088, 3.933, 22.85], [3.505, 9.196, 22.368], [2.242, 0.487, 20.66], [6.232, 9.188, 22.576], [8.8, 2.301, 20.225], [10.102, 7.422, 20.531], [3.457, 3.936, 24.324], [10.008, 2.181, 23.967], [0.972, 5.682, 22.567], [4.936, 8.855, 18.387], [8.711, 7.436, 24.341], [7.342, 3.936, 22.867], [0.653, 3.932, 24.385], [7.66, 2.547, 18.64], [3.504, 2.183, 22.367], [10.365, 5.78, 18.676], [3.457, 7.437, 24.318], [2.398, 2.272, 18.57], [8.786, 9.062, 20.215], [10.084, 3.979, 20.413], [10.006, 5.681, 23.966], [10.54, 9.424, 15.37], [8.71, 3.934, 24.341], [8.76, 9.193, 22.385], [1.024, 4.008, 19.007], [0.658, 0.432, 24.388], [2.333, 7.438, 20.696], [7.346, 0.436, 22.87], [7.566, 7.392, 20.717], [6.231, 2.185, 22.577], [7.341, 7.436, 22.868], [10.458, 9.447, 19.115], [4.875, 3.927, 20.661], [0.997, 4.256, 15.744], [0.476, 1.135, 14.113], [7.724, 2.305, 15.682], [1.439, -0.092, 16.805], [1.351, 3.262, 12.687], [4.446, 0.271, 16.526], [0.85, 9.313, 16.282], [10.387, 1.862, 19.1], [3.82, 3.195, 16.441], [0.692, 3.703, 16.845], [6.334, 0.464, 18.274], [4.014, 7.177, 16.378], [5.14, 6.454, 16.233], [3.193, 9.338, 14.89], [2.959, 6.876, 14.155], [8.786, 1.842, 15.679], [1.32, 8.17, 16.747], [6.645, 2.732, 15.701], [2.299, 5.698, 18.778]]}, "run_times": ["melt and quench of 2 cells with the learned potential PET-MAD, 64 runs (164 atoms): 3,120 to 6,365 s each on 4 vCPUs (AMD EPYC, Intel Xeon).", "r²SCAN relaxation, 126 runs (164 atoms): 110 to 1,113 s each on 16 vCPUs (AMD EPYC, Intel Xeon).", "HSE06 single point, 4 runs (164 atoms): 417 to 576 s each on 16 vCPUs (AMD EPYC)."]}